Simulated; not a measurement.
{"formula": "Cs2NaCrF6", "space_group": "R-3m", "property": "infrared spectrum", "method": {"name": "r²SCAN+U (U = 1 eV on Cr), from the harmonic vibrations at Γ and the Born charges, with those charges from Berry phases, and with the electronic permittivity in HSE06", "program": "dft", "known_error": "In our tests of r²SCAN on 200 measured infrared and Raman lines of 41 crystals, half of the frequencies were within 1.6% and nine in ten within 7%, soft ones worst, but no intensity was compared with a measurement; none of those tests was on a magnet."}, "notes": ["In our tests HSE06's electronic permittivity was 5% below the measured one in MnO, and 7 to 25% below PBEsol+U's in four oxides.", "By symmetry, the optical modes are 7A1g + 9Eg, seen in Raman spectra alone; 8A2u + 10Eu, seen in infrared spectra alone; and 2A1u + 2A2g, seen in neither.", "Only a few kinds of bond are examined in naming a mode's motion, so it may also stretch others.", "The lines are at their harmonic, transverse frequencies. Stability away from Γ wasn't calculated. Intensities are areas, averaged over directions and for a mole of the formula as it's written. A relative one has the largest as 100, and is null where symmetry forbids the line. Brackets give the direction of the field that is absorbed. Only the main shares of the kinetic energy are given.", "The remaining notes are on the crystal's structure and ground state.", "In our tests on five chlorides and bromides, the gap in r²SCAN with a U was up to 1.5 eV too narrow. We have tested no fluoride, whose gap may be several eV too narrow.", "r²SCAN+U can choose the wrong magnetic order, or give one to a crystal that really has none."], "caution": "The crystal's structure or ground state is in some doubt; see the notes after the results.", "values": {"infrared_active_lines": 18, "strongest_line_cm-1": 495, "its_intensity_km_per_mol": 853, "total_intensity_km_per_mol": 2023, "highest_polar_longitudinal_frequency_cm-1": 572, "lines": [{"frequency_cm-1": 56, "symmetry": "Eu (⊥ c)", "relative_intensity": 0, "raman_active": false, "kinetic_energy": "Cs 75%, F 16%"}, {"frequency_cm-1": 56, "symmetry": "Eg", "relative_intensity": null, "raman_active": true, "kinetic_energy": "Cs 80%, F 18%"}, {"frequency_cm-1": 60, "symmetry": "A1g", "relative_intensity": null, "raman_active": true, "kinetic_energy": "Cs 99%"}, {"frequency_cm-1": 65, "symmetry": "A2u (∥ c)", "relative_intensity": 0, "raman_active": false, "kinetic_energy": "Cs 94%"}, {"frequency_cm-1": 74, "symmetry": "A1g", "relative_intensity": null, "raman_active": true, "kinetic_energy": "Cs 99%"}, {"frequency_cm-1": 77, "symmetry": "Eg", "relative_intensity": null, "raman_active": true, "kinetic_energy": "Cs 99%"}, {"frequency_cm-1": 85, "symmetry": "A2u (∥ c)", "relative_intensity": 6, "raman_active": false, "kinetic_energy": "Cs 47%, F 32%"}, {"frequency_cm-1": 93, "symmetry": "Eg", "relative_intensity": null, "raman_active": true, "kinetic_energy": "F 80%, Cs 19%", "motion": "turns CrF₆ groups"}, {"frequency_cm-1": 97, "symmetry": "Eu (⊥ c)", "relative_intensity": 10, "raman_active": false, "kinetic_energy": "F 39%, Cs 37%, Cr 17%"}, {"frequency_cm-1": 103, "symmetry": "A2g", "relative_intensity": null, "raman_active": false, "kinetic_energy": "F 100%", "motion": "turns CrF₆ groups"}, {"frequency_cm-1": 110, "symmetry": "Eu (⊥ c)", "relative_intensity": 9, "raman_active": false, "kinetic_energy": "F 48%, Cs 29%, Cr 24%", "motion": "shifts CrF₆ groups"}, {"frequency_cm-1": 113, "symmetry": "A2g", "relative_intensity": null, "raman_active": false, "kinetic_energy": "F 100%", "motion": "turns CrF₆ groups"}, {"frequency_cm-1": 132, "symmetry": "Eg", "relative_intensity": null, "raman_active": true, "kinetic_energy": "F 92%", "motion": "turns CrF₆ groups"}, {"frequency_cm-1": 135, "symmetry": "A2u (∥ c)", "relative_intensity": 0, "raman_active": false, "kinetic_energy": "F 60%, Cr 36%", "motion": "shifts CrF₆ groups"}, {"frequency_cm-1": 190, "symmetry": "Eu (⊥ c)", "relative_intensity": 3, "raman_active": false, "kinetic_energy": "F 90%", "motion": "bends CrF₆ groups"}, {"frequency_cm-1": 192, "symmetry": "A1u", "relative_intensity": null, "raman_active": false, "kinetic_energy": "F 100%", "motion": "bends CrF₆ groups"}, {"frequency_cm-1": 203, "symmetry": "A1u", "relative_intensity": null, "raman_active": false, "kinetic_energy": "F 100%", "motion": "bends CrF₆ groups"}, {"frequency_cm-1": 203, "symmetry": "Eu (⊥ c)", "relative_intensity": 14, "raman_active": false, "kinetic_energy": "Na 64%, F 34%"}, {"frequency_cm-1": 205, "symmetry": "Eg", "relative_intensity": null, "raman_active": true, "kinetic_energy": "Na 88%"}, {"frequency_cm-1": 219, "symmetry": "A1g", "relative_intensity": null, "raman_active": true, "kinetic_energy": "Na 72%, F 27%"}, {"frequency_cm-1": 233, "symmetry": "Eu (⊥ c)", "relative_intensity": 0, "raman_active": false, "kinetic_energy": "F 94%", "motion": "bends CrF₆ groups"}, {"frequency_cm-1": 239, "symmetry": "A2u (∥ c)", "relative_intensity": 19, "raman_active": false, "kinetic_energy": "Na 76%, F 21%"}, {"frequency_cm-1": 244, "symmetry": "Eg", "relative_intensity": null, "raman_active": true, "kinetic_energy": "F 100%", "motion": "bends CrF₆ groups"}, {"frequency_cm-1": 248, "symmetry": "A1g", "relative_intensity": null, "raman_active": true, "kinetic_energy": "F 95%", "motion": "bends CrF₆ groups"}, {"frequency_cm-1": 255, "symmetry": "Eg", "relative_intensity": null, "raman_active": true, "kinetic_energy": "F 100%", "motion": "bends CrF₆ groups"}, {"frequency_cm-1": 279, "symmetry": "Eu (⊥ c)", "relative_intensity": 8, "raman_active": false, "kinetic_energy": "F 83%, Cr 16%", "motion": "bends CrF₆ groups"}, {"frequency_cm-1": 295, "symmetry": "Eu (⊥ c)", "relative_intensity": 0, "raman_active": false, "kinetic_energy": "F 69%, Cr 25%", "motion": "bends CrF₆ groups"}, {"frequency_cm-1": 295, "symmetry": "A2u (∥ c)", "relative_intensity": 0, "raman_active": false, "kinetic_energy": "F 69%, Cr 23%", "motion": "bends CrF₆ groups"}, {"frequency_cm-1": 303, "symmetry": "A1g", "relative_intensity": null, "raman_active": true, "kinetic_energy": "F 78%, Na 22%", "motion": "bends CrF₆ groups"}, {"frequency_cm-1": 323, "symmetry": "A2u (∥ c)", "relative_intensity": 3, "raman_active": false, "kinetic_energy": "F 85%", "motion": "bends CrF₆ groups"}, {"frequency_cm-1": 419, "symmetry": "Eg", "relative_intensity": null, "raman_active": true, "kinetic_energy": "F 100%", "motion": "stretches Cr–F antisymmetrically"}, {"frequency_cm-1": 429, "symmetry": "Eg", "relative_intensity": null, "raman_active": true, "kinetic_energy": "F 99%", "motion": "stretches Cr–F antisymmetrically"}, {"frequency_cm-1": 495, "symmetry": "Eu (⊥ c)", "relative_intensity": 100, "raman_active": false, "kinetic_energy": "F 52%, Cr 48%", "motion": "stretches Cr–F antisymmetrically"}, {"frequency_cm-1": 506, "symmetry": "Eu (⊥ c)", "relative_intensity": 12, "raman_active": false, "kinetic_energy": "F 51%, Cr 49%", "motion": "stretches Cr–F antisymmetrically"}, {"frequency_cm-1": 506, "symmetry": "A2u (∥ c)", "relative_intensity": 49, "raman_active": false, "kinetic_energy": "F 52%, Cr 48%", "motion": "stretches Cr–F antisymmetrically"}, {"frequency_cm-1": 515, "symmetry": "A1g", "relative_intensity": null, "raman_active": true, "kinetic_energy": "F 100%", "motion": "stretches Cr–F symmetrically"}, {"frequency_cm-1": 526, "symmetry": "A1g", "relative_intensity": null, "raman_active": true, "kinetic_energy": "F 99%", "motion": "stretches Cr–F symmetrically"}, {"frequency_cm-1": 563, "symmetry": "A2u (∥ c)", "relative_intensity": 0, "raman_active": false, "kinetic_energy": "F 52%, Cr 47%", "motion": "stretches Cr–F antisymmetrically"}]}, "structure": {"cell": {"a": 6.232, "c": 30.254}, "sites": [["Cs", "6c", 0, 0, 0.1279], ["Cs", "6c", 0, 0, 0.2822], ["Na", "6c", 0, 0, 0.4033], ["Cr", "3a", 0, 0, 0], ["Cr", "3b", 0, 0, 0.5], ["F", "18h", 0.142, 0.858, 0.4617], ["F", "18h", 0.1471, 0.8529, 0.0362]], "relaxed_in": "r²SCAN+U (U = 1 eV on Cr)", "starting_structure": "a measured one from the Crystallography Open Database"}, "ground_state": {"method": "r²SCAN+U", "program": "dft", "energy_above_hull_meV_per_atom": 0, "magnetic_order": "ferromagnetic", "kind_of_order_is_decided_in_this_method": false}, "notes_on_the_results": {"notes": ["The Born charges, as means over directions and each element's atoms, are 1.36 for Cs, 1.14 for Na, 2.91 for Cr and −1.13 for F. A line's dipole needn't follow from the mean Born charges, since their principal values run from −1.67 to −0.81 for F.", "The remaining notes are on the crystal's structure and ground state.", "The magnetic order is undecided, since the lowest states are too close to rank with confidence."]}, "run_times": {"this_property": ["r²SCAN+U finite-difference Γ-point phonons with their ground state (20 atoms, 32 k-points, spin-polarised): 4.0 min on 16 vCPUs (Intel Xeon).", "r²SCAN+U single point with Berry-phase polarisation (20 atoms, 4×4×4 k-mesh, spin-polarised): 36 s on 4 vCPUs (Intel Xeon).", "r²SCAN+U single point with Berry-phase polarisation, 16 runs (20 atoms, 4×4×4 k-mesh, spin-polarised): 17 to 49 s each on 16 vCPUs, summing to 7.3 min.", "HSE06 single point (20 atoms, 16 k-points, spin-polarised): 43 s on 16 vCPUs (Intel Xeon).", "HSE06 DFPT permittivity and Born charges with their ground state (20 atoms, 16 k-points, further k-points of its own for the field's response, spin-polarised): 3.9 min on 32 vCPUs (Intel Xeon).", "Together these used 5.3 vCPU-hours."]}}